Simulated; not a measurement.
{"formula": "Ag3Sn2Ge3P6", "space_group": "I-43m", "property": "Seebeck coefficient against doping and temperature", "of": {"carriers": "holes"}, "method": {"name": "Boltzmann equation at a constant relaxation time, on HSE06's bands with spin–orbit coupling, as our own script fitted them to its levels and r²SCAN's", "program": "The DFT code and BoltzTraP2 26.3.1", "known_error": "In our tests on 16 doped crystals with gaps under 1 eV in r²SCAN, it missed 66 measured coefficients by 20 μV/K in the median, and nine in ten by under 70."}, "notes": ["BoltzTraP2 interpolated the bands from 150 k-points that symmetry leaves distinct, and misses further points near the edges by about 2 meV.", "The undoped values hang on the gap, and the coefficient above all on the assumption that electrons and holes have the same relaxation time. At 300 K they hold only for a perfect crystal, since a real one's defects can outnumber so few carriers. At 300 K the coefficient can be tens of μV/K off, since the sums count no state over 18 kT from the Fermi level.", "Each mass is that of one parabolic band with as many holes and the same conductivity or Seebeck coefficient. Those are of the holes alone, and count the undoped crystal's own among them.", "While one sign of carrier conducts, the coefficient depends on how the relaxation time changes with energy, and not on its length. The second set of values has scattering in proportion to the density of states, which in doped crystals missed measurements by more, nearly always falling short, and sometimes had the wrong sign.", "The highest power factor is sought among the dopings of 10¹⁷ to 10²¹ per cm³ that give the coefficient the carriers' own sign, and leave the Fermi level within 0.5 eV of the gap.", "Doping only moves the Fermi level in the static crystal's bands, which is crude at 10²¹ per cm³. Phonon drag and polarons are left out, and whether the crystal can be so doped or so heated isn't calculated."], "caution": "Some of these results are doubtful; see the notes after them.", "structure": {"cell": {"a": 10.541}, "sites": [["Ag", "12e", 0.1941, 0, 0], ["Sn", "8c", 0.2064, 0.2064, 0.2064], ["Ge", "12d", 0.25, 0.5, 0], ["P", "24g", 0.1253, 0.1253, 0.6341]], "relaxed_in": "r²SCAN", "starting_structure": "a measured one from the Crystallography Open Database"}, "values": {"net_doping_per_cm3": [1e+18, 1e+19, 1e+20, 1e+21], "seebeck_coefficient_microvolt_per_K": {"300 K": [624, 425, 224, 30], "600 K": [26, 421, 262, 57], "900 K": [-70, 63, 265, 73]}, "seebeck_coefficient_with_scattering_by_density_of_states_microvolt_per_K": {"300 K": [643, 446, 246, 29], "600 K": [-250, 345, 277, 66], "900 K": [-160, -67, 259, 90]}, "conductivity_over_relaxation_time_1e18_per_ohm_m_s": {"300 K": [0.046, 0.46, 4.5, 39], "600 K": [0.17, 0.45, 4.3, 37], "900 K": [1.2, 1.2, 4.1, 34]}, "undoped_seebeck_coefficient_microvolt_per_K": {"300 K": -340, "600 K": -145, "900 K": -85}, "undoped_seebeck_coefficient_with_scattering_by_density_of_states_microvolt_per_K": {"300 K": -748, "600 K": -326, "900 K": -168}, "undoped_conductivity_over_relaxation_time_1e18_per_ohm_m_s": {"300 K": 0.00078, "600 K": 0.18, "900 K": 1.2}, "undoped_carriers_of_each_sign_per_cm3": {"300 K": 4700000000000000.0, "600 K": 1.3e+18, "900 K": 1.1e+19}, "fermi_level_below_the_valence_band_top_eV": {"300 K": [-0.14, -0.08, -0.01, 0.15], "600 K": [-0.27, -0.19, -0.06, 0.15], "900 K": [-0.3, -0.27, -0.12, 0.15]}, "conductivity_mass_in_electron_masses": {"300 K": [0.61, 0.62, 0.62, 0.73], "600 K": [0.66, 0.66, 0.66, 0.77], "900 K": [0.7, 0.7, 0.71, 0.83]}, "seebeck_mass_in_electron_masses": {"300 K": [2.7, 2.7, 2.5, 0.99], "600 K": [1.8, 1.8, 1.8, 0.96], "900 K": [1.4, 1.4, 1.4, 0.84]}, "highest_power_factor_over_relaxation_time_1e10_W_per_m_K2_s": {"300 K": 24, "600 K": 34, "900 K": 39}, "doping_at_that_power_factor_per_cm3": {"300 K": 2e+20, "600 K": 2e+20, "900 K": 3e+20}, "seebeck_coefficient_at_that_power_factor_microvolt_per_K": {"300 K": 183, "600 K": 187, "900 K": 183}, "gap_of_these_bands_eV": 0.49}, "ground_state": {"method": "r²SCAN", "program": "dft", "energy_above_hull_meV_per_atom": 0, "magnetic_order": "none"}, "notes_on_the_results": {"notes": ["The bands are r²SCAN's, corrected by a fit to HSE06's own levels at 33 k-points. Near the edges the fit misses a point that is left out of it by about 2 meV, on average.", "The bands have a gap of 0.49 eV, against a gap of 0.32 eV in r²SCAN with spin–orbit coupling.", "Within 0.3 eV of their top, the valence bands have maxima at a point near k = (0.73, 0.21, 0.19) (one valley, in one spin–orbit branch) and at a point near k = (0.77, 0.23, 0.21) (8 valleys, in one spin–orbit branch). Here k is in the reciprocal axes of the conventional cell. Valleys with a barrier of under 15 meV between them count as one. Where the coupling parts the spins, a valley that is named for a point may lie beside it.", "The undoped crystal's own electrons and holes change the coefficient by 10 μV/K or more up to 10¹⁹ per cm³ at 600 K and up to 10²⁰ at 900 K, and the second set's often at heavier doping and lower temperature too. Those values, of which some even have their sign reversed, hang on the gap, and on giving electrons and holes the same relaxation time.", "The remaining notes are on the crystal's structure and ground state.", "The ground state's band edges weren't searched for again with spin–orbit coupling, so its gap with that may be too wide.", "In r²SCAN, a gap as narrow as this crystal's is often half the real one, or less."]}, "run_times": {"this_property": ["r²SCAN+SOC single point with band energies, 8 runs (28 atoms, 32 k-points): from 31 s (bands at 3 k-points) to 4.3 min (bands at 45 k-points) on 16 vCPUs, summing to 13 min.", "Gaussian-process model of a hybrid's correction to the bands, 3 runs: 1 to 2 s each on 4 vCPUs, summing to 5 s.", "HSE06+SOC single point with band energies, 5 runs (28 atoms, 2×2×2 k-mesh, bands at 6 k-points, light settings): 3.3 to 4.0 min each on 32 vCPUs (AMD EPYC), summing to 19 min.", "BoltzTraP2, band interpolation and Boltzmann transport (28 atoms, 16 bands, 150 irreducible k-points): 5 s on 4 vCPUs (Intel Xeon).", "BoltzTraP2, band interpolation and search for valleys (28 atoms, 16 bands, 150 irreducible k-points): 3 s on 4 vCPUs (Intel Xeon).", "Together these used 14 vCPU-hours."]}}